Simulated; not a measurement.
{"formula": "TiCu4Zn", "space_group": "Pmmm", "property": "electric field gradients and quadrupole couplings", "method": {"name": "r²SCAN", "program": "dft", "known_error": "In our tests on 74 crystals, 83 quadrupole couplings of various elements lay typically 10% from the measured ones, and within 25% four times in five, though small ones can be far off."}, "notes": ["The gradients are for atoms at rest. Vzz is the tensor's principal value of largest size. A coupling is the size of eQVzz/h, for the isotope's tabulated quadrupole moment Q (Stone, IAEA, INDC(NDS)-0833, 2021). A site's number counts its element's sites in the structure's order."], "caution": "Some of these results are doubtful; see the notes after them.", "values": {"sites": {"Ti": {"Vzz_1e21_V_per_m2": 2.75, "asymmetry": 0.26, "isotope": "49Ti", "quadrupole_coupling_size_MHz": 16.4, "highest_NQR_line_MHz": 3.49}, "Cu1": {"Vzz_1e21_V_per_m2": -1.37, "asymmetry": 0.67, "Vzz_axis": "along a (towards a neighbouring Cu)", "isotope": "63Cu", "quadrupole_coupling_size_MHz": 7.31, "highest_NQR_line_MHz": 3.91}, "Cu2": {"Vzz_1e21_V_per_m2": 0.61, "asymmetry": 0.81, "Vzz_axis": "along c (along its bonds to Cu and Zn)", "isotope": "63Cu", "quadrupole_coupling_size_MHz": 3.26, "highest_NQR_line_MHz": 1.8}, "Zn": {"Vzz_1e21_V_per_m2": -0.49, "asymmetry": 0.68, "isotope": "67Zn", "quadrupole_coupling_size_MHz": 1.46, "highest_NQR_line_MHz": 0.406}}}, "structure": {"cell": {"a": 2.61, "b": 3.614, "c": 8.019}, "sites": [["Ti", "1a", 0, 0, 0], ["Cu", "2q", 0, 0, 0.3346], ["Cu", "2t", 0.5, 0.5, 0.1777], ["Zn", "1h", 0.5, 0.5, 0.5]], "relaxed_in": "r²SCAN", "starting_structure": "a calculated one from the Alexandria database"}, "ground_state": {"method": "r²SCAN", "program": "dft", "energy_above_hull_meV_per_atom": 59, "magnetic_order": "none"}, "notes_on_the_results": {"notes": ["By Löwdin's projections, Cu1's d orbitals hold 9.79 electrons, and dxy + dx²−y² − (dxz + dyz)/2 − dz² is −0.01, with z along the axis of Vzz; Cu2's d orbitals hold 9.72 electrons, and dxy + dx²−y² − (dxz + dyz)/2 − dz² is 0.00, with z along the axis of Vzz. These counts move charge from anions to cations, so they compare only between sites with like neighbours, and to about 0.03 electron. A positive imbalance makes Vzz more positive, but uneven p orbitals, which aren't counted, often outweigh it.", "At Ti and Zn, a coarser mesh of k-points may change the gradient by up to a quarter, or by 0.04 × 10²¹ V/m² where it is small.", "Where the asymmetry is near 1, Vzz's sign and axis say little."]}, "run_times": {"this_property": ["r²SCAN single point with electric field gradients (6 atoms, 4,928 k-points): 22 s on 16 vCPUs (AMD EPYC).", "r²SCAN single point with electric field gradients (6 atoms, 2,448 k-points): 45 s on 4 vCPUs (AMD EPYC).", "r²SCAN single point (6 atoms, 1,120 k-points): 32 s on 4 vCPUs (AMD EPYC).", "Together these used 11 vCPU-minutes."]}}